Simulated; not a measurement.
{"reaction": "As(vinyl)Cl2 → AsCl2 + vinyl", "what": "Loss of vinyl from dichloro(vinyl)arsine as a radical, in the gas", "ligands": {"vinyl": "vinyl"}, "about": "Each species is calculated as one uncharged molecule in vacuum, in its lowest form found, whatever its form in a real solid, liquid or vapour. Molecules are chosen to fill series, and some have never been made.", "series": ["Loss of vinyl from M(vinyl)Cl2 as a radical, in the gas", "Loss of X from AsCl2X as a radical, in the gas", "Loss of vinyl from As(vinyl)Z2 as a radical, in the gas"], "method": {"program": "The DFT code, in Gaussian basis sets, with all electrons and scalar relativity (X2C).", "structures": "Shapes, conformers and spins were searched with the learned potential OrbMol-v2. The lowest few of each spin were then relaxed in PBE0-D3(BJ), which also gave the harmonic vibrations. That used x2c-TZVPPall on C and H, and the energies' basis on other atoms.", "energies": "Single points on those structures, each with a search for lower electronic states, in x2c-TZVPPall (quadruple zeta from K on) with added diffuse functions, and with no counterpoise correction. Open shells are unrestricted, and so is a singlet where that lowers it. Each species has the spin that is lowest in ωB97M-V, which is the main method. ωB97M(2) is a double hybrid.", "CCSD(T)": "On restricted Hartree–Fock orbitals, in x2c-TZVPPall, plus MP2's change on going to x2c-QZVPPall with added diffuse functions. Hf to Hg instead have cc-pwCVTZ-PP and cc-pwCVQZ-PP, with core potentials. The valence is correlated, with any shells just under it, and the rest is frozen. It isn't extrapolated to a complete basis.", "thermal_terms": "An ideal gas at 1 bar, of rigid rotors with PBE0-D3(BJ)'s unscaled harmonic vibrations. The entropy of modes under about 100 cm⁻¹ is damped by Grimme's formula. Only one conformer counts, so entropies and free energies of floppy molecules are rough. All the methods share these terms, and the spin–orbit shift.", "charges_and_bond_orders": "Intrinsic charges and spin populations come from the DFT code's own form of intrinsic atomic orbitals, and bond orders are Wiberg–Mayer indices in similar orbitals.", "spin_orbit_coupling": "Only degenerate radicals' first-order lowering is counted, from their PBE0 orbitals, or for a free atom from the DFT code's built-in PBE atom."}, "check_against_measurements": "This reaction counts as unchecked, as the check had too few cases like it. On 36 measured main-group bond enthalpies (nearly all to H, halogens or alkyls, and none of them to Ga or In), ωB97M-V is off by a mean of 10 kJ/mol (3.1%), and passes the marks that were set beforehand.", "check_of_the_search": "Of 139 random reactions that were searched again, with 2.5 times the effort and other random starts, 0 of 263 species and 2 of 32 saddles came out over 4 kJ/mol lower. The largest fall in a barrier was 41 kJ/mol (13%). The reaction enthalpies moved by a mean of 0.1 kJ/mol (0.04%). That leaves out 1 whose repeat hadn't ended.", "products_less_reactants": {"enthalpy_at_298_K_kJ_per_mol": {"ωB97M-V": 291.9, "PBE0-D3(BJ)": 286.6, "r²SCAN-D4": 270.5, "ωB97M(2)": 301.9, "CCSD(T)": 294.3}, "agreement": "The 5 values agree on its sign. They span 31 kJ/mol, or 11% of ωB97M-V's.", "its_parts_kJ_per_mol": {"ωB97M-V electronic energy": 305.0, "spin–orbit shift": 0.0, "PBE0-D3(BJ) zero-point energy": -15.9, "heating to 298 K": 2.8}, "PBE0-D3(BJ)_entropy_at_298_K_J_per_mol_K": 176, "ωB97M-V_Gibbs_energy_at_1_bar_kJ_per_mol": {"298 K": 239, "500 K": 203, "700 K": 167}, "D3(BJ)_dispersion's_part_of_PBE0's_value_kJ_per_mol": 10.1}, "the_broken_bond_in_PBE0-D3(BJ)": {"ligand": "vinyl", "distances_Å": {"As–C": 1.927}, "bond_order": 0.96, "relaxed_force_constant_N_per_m": 269, "ligand's_intrinsic_charge_e": -0.14, "ligand's_Bader_charge_e": -0.26, "electronic_energy_to_part_the_unrelaxed_fragments_kJ_per_mol": 311, "their_relaxation_afterwards_kJ_per_mol": {"the rest": -1, "the ligand": -10}}, "ceilings_on_the_rate": {"method": "A rough ceiling, as no path was searched: the equilibrium constant, times the rate at which the two products would rejoin if every collision of hard spheres 5 Å across did so, and at most kT/h. A barrier to rejoining, a change of spin or the need to line up makes the real rate lower, perhaps by powers of ten. It's the forward rate alone, in the high-pressure limit, so a small molecule at a reactor's pressure can be far slower, and a surface far faster. The rates aren't checked against measurements, and an error of 10 kJ/mol changes one 8-fold at 300 °C. The methods share their entropies, whose error can be tenfold too, and isn't in the spread.", "200 °C": {"log10_of_the_rate_per_s": {"ωB97M-V": -13.0, "PBE0-D3(BJ)": -12.5, "r²SCAN-D4": -10.7, "ωB97M(2)": -14.1, "CCSD(T)": -13.3}, "spread_across_methods_in_powers_of_ten": 3.5, "in_ωB97M-V": {"set_by": "the products' parting", "ΔH_kJ_per_mol": 291, "log10_of_the_prefactor_of_exp(−ΔH/RT)_per_s": 19.1}}, "300 °C": {"log10_of_the_rate_per_s": {"ωB97M-V": -7.4, "PBE0-D3(BJ)": -7.0, "r²SCAN-D4": -5.5, "ωB97M(2)": -8.4, "CCSD(T)": -7.7}, "spread_across_methods_in_powers_of_ten": 2.9, "in_ωB97M-V": {"set_by": "the products' parting", "ΔH_kJ_per_mol": 290, "log10_of_the_prefactor_of_exp(−ΔH/RT)_per_s": 19.0}}, "400 °C": {"log10_of_the_rate_per_s": {"ωB97M-V": -3.5, "PBE0-D3(BJ)": -3.1, "r²SCAN-D4": -1.9, "ωB97M(2)": -4.3, "CCSD(T)": -3.7}, "spread_across_methods_in_powers_of_ten": 2.4, "in_ωB97M-V": {"set_by": "the products' parting", "ΔH_kJ_per_mol": 289, "log10_of_the_prefactor_of_exp(−ΔH/RT)_per_s": 18.9}}}, "species": [{"species": "As(vinyl)Cl2", "name": "dichloro(vinyl)arsine", "formula": "C2H3AsCl2", "spin": "singlet", "starts_relaxed": {"by the learned potential": 32, "by DFT, until clearly higher": 4}, "in_PBE0-D3(BJ)": {"bonds_to_the_centre": [{"ligand": "vinyl", "count": 1, "distances_Å": {"As–C": 1.927}, "bond_order": 0.96, "relaxed_force_constant_N_per_m": 269, "ligand's_intrinsic_charge_e": -0.14}, {"ligand": "Cl", "count": 2, "distances_Å": {"As–Cl": 2.185}, "bond_order": 0.88, "relaxed_force_constant_N_per_m": 218, "ligand's_intrinsic_charge_e": -0.3}], "angles_degrees": {"C–As–Cl": [97], "Cl–As–Cl": [99]}, "centre's_charge_e": {"intrinsic": 0.75, "Bader": 1.24}, "dipole_moment_D": 2.95, "highest_filled_level_eV": -7.89, "orbital_gap_eV": 6.22, "zero_point_energy_kJ_per_mol": 118.0, "entropy_at_298_K_J_per_mol_K": 358, "strongest_harmonic_infrared_bands_[cm⁻¹,km/mol]": [[384, 77], [405, 42], [559, 28], [619, 24], [998, 30]], "atoms_Å": "As 0.000 0.000 0.000; C -1.614 -1.686 1.566; C -1.482 -0.433 1.153; H -0.913 -2.462 1.273; H -2.427 -1.990 2.216; H -2.168 0.359 1.432; Cl 0.710 1.727 1.134; Cl -1.165 1.042 -1.526"}}, {"species": "AsCl2", "name": "arsenic dichloride", "formula": "AsCl2", "spin": "doublet", "⟨S²⟩_in_ωB97M-V": 0.753, "starts_relaxed": {"by the learned potential": 8, "by DFT, until clearly higher": 3}, "in_PBE0-D3(BJ)": {"bonds_to_the_centre": [{"ligand": "Cl", "count": 2, "distances_Å": {"As–Cl": 2.158}, "bond_order": 1.02, "relaxed_force_constant_N_per_m": 240, "ligand's_intrinsic_charge_e": -0.25}], "angles_degrees": {"Cl–As–Cl": [101]}, "centre's_charge_e": {"intrinsic": 0.51, "Bader": 0.94}, "centre's_intrinsic_spin_population": 0.87, "dipole_moment_D": 1.55, "highest_filled_level_eV": -6.62, "orbital_gap_eV": 3.27, "zero_point_energy_kJ_per_mol": 5.9, "entropy_at_298_K_J_per_mol_K": 300, "strongest_harmonic_infrared_bands_[cm⁻¹,km/mol]": [[161, 1], [402, 94], [425, 27]], "atoms_Å": "As 0.000 0.000 0.000; Cl -0.636 -0.340 2.035; Cl 1.791 -1.202 -0.069"}}, {"species": "vinyl", "name": "vinyl radical", "formula": "C2H3", "smiles": "[CH]=C", "spin": "doublet", "⟨S²⟩_in_ωB97M-V": 0.762}], "run_times": ["search over shapes, conformers and spins, with the learned potential OrbMol-v2, 3 runs (3 to 8 atoms): 11 to 50 s each on 4 vCPUs (AMD EPYC).", "PBE0-D3(BJ) relaxations and vibrations, in the DFT code, 3 runs (3 to 8 atoms): 19 to 317 s each on 4 vCPUs (AMD EPYC).", "single points in four functionals, with PBE0's charges and bond orders, in the DFT code, 3 runs (3 to 8 atoms): 16 to 104 s each on 4 vCPUs (AMD EPYC).", "CCSD(T) in a triple-zeta basis, and MP2 in a quadruple-zeta one, in the DFT code (8 atoms): 52 s on 8 vCPUs (Intel Xeon).", "CCSD(T) in a triple-zeta basis, and MP2 in a quadruple-zeta one, in the DFT code, 2 runs (3 to 5 atoms): 8 to 23 s each on 4 vCPUs (AMD EPYC).", "PBE0-D3(BJ) single points of the two unrelaxed fragments, in the DFT code (3 atoms): 9 s on 4 vCPUs (AMD EPYC)."]}